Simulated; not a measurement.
{"formula": "Ga3HfCl7", "space_group": "Cm", "property": "electric field gradients and quadrupole couplings", "method": {"name": "r²SCAN+rVV10", "program": "dft", "known_error": "In our tests on 74 crystals, 83 quadrupole couplings of various elements lay typically 10% from the measured ones, and within 25% four times in five, though small ones can be far off."}, "notes": ["The gradients are for atoms at rest. Vzz is the tensor's principal value of largest size. A coupling is the size of eQVzz/h, for the isotope's tabulated quadrupole moment Q (Stone, IAEA, INDC(NDS)-0833, 2021). A site's number counts its element's sites in the structure's order.", "Spin–orbit coupling is left out, which can move the gradients at and beside Hf. In our tests it moved some heavy elements' by next to nothing, and Bi's in Bi₂Se₃ by over half.", "The remaining notes are on the crystal's structure and ground state.", "The gap of a halide in r²SCAN+rVV10 is typically 25 to 35% too narrow, by our tests."], "caution": "Some of these results are doubtful; see the notes after them.", "values": {"sites": {"Ga1": {"Vzz_1e21_V_per_m2": -11.5, "asymmetry": 0.38, "isotope": "69Ga", "quadrupole_coupling_size_MHz": 47.6, "highest_NQR_line_MHz": 24.3}, "Ga2": {"Vzz_1e21_V_per_m2": 2.28, "asymmetry": 0.91, "isotope": "69Ga", "quadrupole_coupling_size_MHz": 9.44, "highest_NQR_line_MHz": 5.34}, "Hf": {"Vzz_1e21_V_per_m2": 1.77, "asymmetry": 0.93, "isotope": "177Hf", "quadrupole_coupling_size_MHz": 144, "highest_NQR_line_MHz": 28.0}, "Cl1": {"Vzz_1e21_V_per_m2": -8.97, "asymmetry": 0.86, "Vzz_axis": "at 85° to its shortest bond (to Ga)", "isotope": "35Cl", "quadrupole_coupling_size_MHz": 17.7, "highest_NQR_line_MHz": 9.89}, "Cl2": {"Vzz_1e21_V_per_m2": 3.68, "asymmetry": 0.8, "Vzz_axis": "at 20° to its shortest bond (to Hf)", "isotope": "35Cl", "quadrupole_coupling_size_MHz": 7.27, "highest_NQR_line_MHz": 4.0}, "Cl3": {"Vzz_1e21_V_per_m2": 4.91, "asymmetry": 0.4, "Vzz_axis": "towards a neighbouring Hf", "isotope": "35Cl", "quadrupole_coupling_size_MHz": 9.7, "highest_NQR_line_MHz": 4.98}, "Cl4": {"Vzz_1e21_V_per_m2": -5.14, "asymmetry": 0.98, "isotope": "35Cl", "quadrupole_coupling_size_MHz": 10.2, "highest_NQR_line_MHz": 5.84}, "Cl5": {"Vzz_1e21_V_per_m2": 5.86, "asymmetry": 0.5, "Vzz_axis": "towards a neighbouring Hf", "isotope": "35Cl", "quadrupole_coupling_size_MHz": 11.6, "highest_NQR_line_MHz": 6.02}}}, "structure": {"cell": {"a": 9.758, "b": 9.741, "c": 6.732, "beta": 113.3}, "sites": [["Ga", "2a", 0, 0, 0], ["Ga", "4b", -0.0467, 0.2374, 0.548], ["Hf", "2a", 0.4452, 0, 1.0536], ["Cl", "2a", -0.0562, 0, 0.3174], ["Cl", "2a", 0.3016, 0, 0.2926], ["Cl", "2a", 0.5864, 0, 0.8299], ["Cl", "4b", 0.1065, 0.3211, 0.2905], ["Cl", "4b", 0.2779, 0.1803, 0.8432]], "relaxed_in": "r²SCAN+rVV10", "starting_structure": "a calculated one from the Alexandria database"}, "ground_state": {"method": "r²SCAN+rVV10", "program": "dft", "energy_above_hull_meV_per_atom": 83, "magnetic_order": "none"}, "notes_on_the_results": {"notes": ["By Löwdin's projections, Cl1's p orbital along the axis of Vzz holds 1.92 electrons, and the two across it 1.72 each on average; Cl4's p orbital along the axis of Vzz holds 1.86 electrons, and the two across it 1.76 each on average; Cl5's p orbital along the axis of Vzz holds 1.72 electrons, and the two across it 1.83 each on average. These counts move charge from anions to cations, so they compare only between sites with like neighbours, and to about 0.03 electron. In our tests an imbalance of under 0.2 electron followed the gradient poorly.", "Where the asymmetry is near 1, Vzz's sign and axis say little.", "The remaining notes are on the crystal's structure and ground state.", "The crystal's relaxation moved far from the starting structure.", "The crystal's strongest bonds, judged by their lengths, formed chains before its relaxation, and now form a three-dimensional network."]}, "run_times": {"this_property": ["r²SCAN+rVV10 single point with electric field gradients (11 atoms, 147 k-points): 15 s on 16 vCPUs (Intel Xeon).", "r²SCAN+rVV10 single point (11 atoms, 147 k-points): 16 s on 16 vCPUs (Intel Xeon).", "Together these used 8.3 vCPU-minutes."]}}